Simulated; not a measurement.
{"formula": "Ba2NpI8", "space_group": "C2/m", "property": "Mössbauer parameters", "of": {"nucleus": "237Np"}, "method": {"name": "r²SCAN", "program": "dft", "known_error": "In our tests its isomer shifts missed 6 measured ones by 6 mm/s on average, of a range of 92."}, "notes": ["The parameters are for atoms at rest. They are calculated with harder PAW data than usual. Velocities are for the γ ray of 59.54 keV. They are calculated without the U, on the structure and in the magnetic order that r²SCAN+U gave. The coupling is eQVzz, for the ground level's tabulated quadrupole moment Q of +3886 mb (Stone, IAEA, INDC(NDS)-0833, 2021).", "The isomer shift is against NpAl₂, from the density at the nucleus by a straight line that is fitted to the measured shifts of 6 sites. So few sites, of which only one is in a metal, make the known error itself unsure. The one of Np(VI) was missed by 16 mm/s when it was left out of the fit. We haven't compared this nucleus's calculated couplings with measured ones.", "Spin–orbit coupling is left out, which can move the gradients at and beside Np and I. In our tests it moved some heavy elements' by next to nothing, and Bi's in Bi₂Se₃ by over half.", "The gradients are those of the magnetic state, whose order, uneven filling of the orbitals or slight distortion can give a site a gradient or an asymmetry that the structure's symmetry forbids.", "The remaining notes are on the crystal's structure and ground state.", "The ground state's moments on neptunium are the spins alone, without the orbital moments that spin–orbit coupling brings. The real moments on neptunium, and their order, may be quite different, or they may vanish.", "r²SCAN+U can choose the wrong magnetic order, or give one to a crystal that really has none."], "caution": "The crystal's structure or ground state is in some doubt; see the notes after the results.", "structure": {"cell": {"a": 17.373, "b": 7.666, "c": 8.53, "beta": 91.92}, "sites": [["Ba", "4i", 0.1364, 0, 0.5453], ["Np", "2a", 0, 0, 0], ["I", "4i", 0.1706, 0, 0.9512], ["I", "4i", 0.3158, 0, 0.4214], ["I", "8j", 0.021, 0.2548, 0.2653]], "relaxed_in": "r²SCAN+U (U = 1 eV on Np)", "starting_structure": "a calculated one from the Alexandria database"}, "values": {"sites": {"Np": {"isomer_shift_mm_per_s": 3, "quadrupole_coupling_mm_per_s": null}}}, "ground_state": {"method": "r²SCAN+U", "program": "dft", "energy_above_hull_meV_per_atom": 89, "magnetic_order": "antiferromagnetic"}, "notes_on_the_results": {"notes": ["At Np the calculation gives a quadrupole coupling eQVzz of +26.82 mm/s, from Vzz = +13.7 along b and η = 0.90, with Vzz in 10²¹ V/m².", "No quadrupole coupling is given as a value, since the f shell may be partly filled, and this calculation can't be relied on for which of its orbitals are filled.", "No hyperfine field is given, since at Np it usually comes mostly from the 5f electrons' orbital moment, which needs spin–orbit coupling.", "The remaining notes are on the crystal's structure and ground state.", "The electrons with a U may settle in several states, and this is the lowest that a search found in this cell."]}, "run_times": {"this_property": ["r²SCAN single point, 2 runs (22 atoms, spin-polarised): 67 s (12 k-points) and 3.7 min (36 k-points) on 16 vCPUs (Intel Xeon).", "r²SCAN single point with electric field gradients (22 atoms, 36 k-points, spin-polarised, 800 eV cutoff): 15 min on 16 vCPUs (Intel Xeon).", "Together these used 5.4 vCPU-hours."]}}